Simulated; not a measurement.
{"formula": "Mg3ZnTe4", "space_group": "P-43m", "property": "point defect", "of": {"defect": "Zn on Te's site"}, "method": {"name": "DD-RSH-CAM supercell at one k-point, with the atoms held where r²SCAN+rVV10 left them after a search in PBEsol, and corrected for its size", "program": "VASP 6.6.1, with our DFT code for the band gap and the permittivities, and pydefect 0.10.1 for the correction", "known_error": "This sort of defect wasn't checked systematically, but donors' levels deeper than 0.1 eV were 0.4 eV from measured ones on average, and anion vacancies' 0.2 eV."}, "notes": ["Charges from +2 to −4 were calculated, in a supercell of 48 atoms whose images lie 11.0 Å apart. There, at one k-point, VASP relaxed 20 defect structures with PBEsol, and then, with r²SCAN+rVV10, the best at each charge that the defect held. A relaxation stops, often at its first step in the second functional, once it is predicted to gain under 4 meV more in the first or 8 meV in the second, and that gain is counted. One that runs out of steps may have up to 50 meV left. The size correction (after Kumagai and Oba) uses a static permittivity of 8.0.", "VASP then ran DD-RSH-CAM on seven of the defect's structures and on the perfect cell, with the atoms held. Those are the states that were stable in r²SCAN or might become so, and the hybrid hasn't tested any other charge. The valence-band top is the perfect cell's highest level, moved by r²SCAN's step from its k-point to the true top, and the gap of 3.5 eV is DD-RSH-CAM's by our DFT code. These values leave out spin–orbit coupling, which narrows the ground state's gap by 0.26 eV. DD-RSH-CAM's share of exact exchange falls from 100% at short range to 18% at long range, which is the inverse of the crystal's electronic permittivity, and is half way between at 0.4 Å.", "The remaining notes are on the crystal's structure and ground state.", "The gap in r²SCAN+rVV10 is typically 20 to 30% too narrow, by our tests.", "With spin–orbit coupling a gap in r²SCAN+rVV10 is usually too narrow, so it needn't be nearer the real one than the gap without."], "caution": "Some of these results are doubtful; see the notes after them.", "structure": {"cell": {"a": 6.351}, "sites": [["Mg", "3c", 0, 0.5, 0.5], ["Zn", "1a", 0, 0, 0], ["Te", "4e", 0.242, 0.242, 0.242]], "relaxed_in": "r²SCAN+rVV10", "starting_structure": "a calculated one from the Alexandria database"}, "values": {"host_band_gap_eV": 3.47, "stable_charges": [2, 1, 0, -1, -2], "further_charges_may_be_stable": true, "transition_levels": [{"charges": "+2/+1", "above_valence_band_eV": 1.79, "below_conduction_band_eV": 1.68}, {"charges": "+1/0", "above_valence_band_eV": 1.91, "below_conduction_band_eV": 1.56}, {"charges": "0/-1", "above_valence_band_eV": 2.72, "below_conduction_band_eV": 0.75}, {"charges": "-1/-2", "above_valence_band_eV": 3.29, "below_conduction_band_eV": 0.18}]}, "ground_state": {"method": "r²SCAN+rVV10", "program": "our DFT code", "energy_above_hull_meV_per_atom": 15, "magnetic_order": "none"}, "notes_on_the_results": {"notes": ["As the Fermi level rises through the gap, the defect's charge goes from +2 to +1, then 0, then −1, then −2. (+2/+1) lies 1.79 eV above the valence-band top and 1.68 eV below the conduction-band bottom. (+1/0) lies 1.91 eV above the valence-band top and 1.56 eV below the conduction-band bottom. (0/−1) lies 2.72 eV above the valence-band top and 0.75 eV below the conduction-band bottom. (−1/−2) lies 3.29 eV above the valence-band top and 0.18 eV below the conduction-band bottom.", "Counting from the valence-band top, the study from r²SCAN+rVV10's energies, in HSE06's gap of 2.8 eV, has (+2/+1) at 1.28 eV; (+1/0) at 1.40 eV; (0/−1) at 2.27 eV. That puts (+2/+1) 1.54 eV, (+1/0) 1.42 eV and (0/−1) 0.55 eV below HSE06's conduction-band bottom.", "At a charge of −2, it has 1 Zn at 2.35 Å and 3 Mg at 2.50 to 2.69 Å, where Te had 1 Zn at 2.66 Å and 3 Mg at 2.78 Å, and lies 0.6 Å off the site, and 2 Mg atoms have moved 0.7 to 0.8 Å towards the defect's site. At a charge of −1, with one unpaired electron and 49% of the atoms' spin on one Zn and one Mg, it has 1 Zn at 2.35 Å and 3 Mg at 2.66 to 2.71 Å, where Te had 1 Zn at 2.66 Å and 3 Mg at 2.78 Å, and lies 0.4 Å off the site. At a charge of 0, it has 1 Zn at 2.41 Å and 3 Mg at 2.73 to 2.86 Å, where Te had 1 Zn at 2.66 Å and 3 Mg at 2.78 Å, and lies 0.5 Å off the site, and one Zn atom has moved 1.0 Å off its site. At a charge of +1, with one unpaired electron and 51% of the atoms' spin on two Zn, it has 1 Zn at 2.48 Å and 2 Mg at 2.93 Å, where Te had 1 Zn at 2.66 Å and 3 Mg at 2.78 Å, and lies 0.5 Å off the site. At a charge of +2, it has 3 Mg at 2.91 to 2.97 Å and 3 Te at 3.02 to 3.08 Å, where Te had 1 Zn at 2.66 Å and 3 Mg at 2.78 Å, and lies 2.3 Å off the site, and one Zn atom has moved 0.8 Å away from the defect's site.", "So near the conduction-band bottom, and at so high a charge, (−1/−2) may not lie in the gap at all, given the error of the correction for the cell's size.", "No charge more positive than +2 was calculated, though it may reach one, so a level may be missing. At a charge of +2 it has moved so far that it is really an interstitial beside a vacancy. Only the nearest neighbours are listed, so longer bonds may be left out.", "The charge +1 is stable by only 0.06 eV, which is within this method's error, so it may not be stable at all."]}, "run_times": {"this_property": ["Our DFT code, r²SCAN DFPT permittivity and Born charges with their ground state (8 atoms, 54 k-points, 96-point k-mesh for the field's response in a reduced basis): 2.1 min on 4 vCPUs (AMD EPYC).", "Our DFT code, RPA@r²SCAN dielectric matrix at one q-point with its ground state (8 atoms, 4 k-points, 1,069 empty bands, 150 eV screening cutoff): 32 s on 16 vCPUs (AMD EPYC).", "Our DFT code, DD-RSH-CAM single point (8 atoms, 32 k-points): 13 s on 16 vCPUs (AMD EPYC).", "Our DFT code, r²SCAN single point, 2 runs (8 atoms): 4 s (32 k-points) and 30 s (256 k-points) on 4 vCPUs (Intel Xeon).", "Our DFT code, r²SCAN single point with band energies, 3 runs (8 atoms): from 7 s (32 k-points, bands at 4 k-points) to 11 s (32 k-points, bands at 19 k-points) on 4 vCPUs (Intel Xeon), summing to 25 s.", "Our DFT code, HSE06 single point (8 atoms, 32 k-points): 23 s on 16 vCPUs (Intel Xeon).", "Our DFT code, r²SCAN DFPT Γ-point phonons, permittivity and Born charges with their ground state (8 atoms, 54 k-points, 96-point k-mesh for the field's response in a reduced basis): 14 min on 4 vCPUs (Intel Xeon).", "pydefect, finite-size charge corrections, 35 runs: 2 to 5 s each on 4 vCPUs, summing to 85 s.", "Its runs, timed or not, include those on the perfect crystal, and the semilocal search for the defect's structures."]}}